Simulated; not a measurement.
{"material": "amorphous SiO₂/largely crystalline HfO₂ with an oxide layer of 50% Sr and 50% Ta", "family": "dipole layers between amorphous silica and largely crystalline hafnia", "design": {"dopant": "Ta", "codopant": "Sr", "share": 50}, "added_cations_1e14_per_cm2": {"Sr": 3.63, "Ta": 3.63}, "method": "Learned potentials made this structure. NEP89 quenched the two films, and PET-MAD relaxed them, and then, with every mass set to 25 u, melted the middle of the stack at 5000 K, held it at 3200 K for 4.5 ps, cooled it to 1400 K in 9 ps and then to 100 K, and relaxed it. r²SCAN at 500 eV (PAW, Γ point, dipole correction) then relaxed it for up to 12 steps, towards 0.12 eV/Å. Atoms tagged 0 stayed where the potentials put them, and those tagged 2 moved as one body. The undoped stacks' and crystalline oxides' values were calculated beforehand in the DFT code, with the same PAW files. A threshold shift is the vacuum step of a blank, which is the same stack with a layer of HfO₂, less this stack's.", "check_against_measurements": "This method missed its check: for six elements, differences between mean shifts were 0.32 V off, where 0.25 was allowed and predicting no change gives 0.44. That supports a large change's direction, and not its size. The other quantities are unchecked. Measured with Sr alone, in other stacks: the most negative of five caps of unknown dose (Kirsch et al., Applied Physics Letters, 2008), whose shifts were 0.25 to 0.6 V in size (Sivasubramani et al., VLSI Symposium 2007).", "limits": "There is no silicon channel, gate metal or fixed charge, and the layer was put at the interface by hand. The potentials have no explicit long-range electrostatics. PET-MAD's energies favour large dipoles more than r²SCAN's do, so it probably exaggerates differences between layers. The slab's free faces can set its gap. The melt's height is fixed by an assumed volume for each oxide, which the added thickness mostly repeats.", "note": "This is one small glass. Its step scatters from glass to glass by 0.6 to 1.2 V, depending on the layer, so only the mean of many is a prediction. A state's shares are as the DFT code divides it among the atoms, and another division would give other shares.", "zero_of_the_shifts": "The blank only adds HfO₂ to HfO₂, which should shift nothing, yet its vacuum step lies 0.26 ± 0.05 V from that of the stack with no layer, for an unknown cause. So the zero of these shifts is unsure by about that much, and those from the blank were mostly more negative than the measured ones.", "threshold_shift_of_all_cells_V": {"mean": -0.627, "standard_error": 0.074, "cells": 128, "mean_from_the_stack_with_no_layer": -0.362}, "r2SCAN": {"vacuum_step_hafnia_less_silica_eV": -1.078, "slab_gap_eV": 4.267, "highest_filled_state_shares": {"O": 0.94, "Si": 0.0, "Hf": 0.03, "Sr": 0.01, "Ta": 0.01}, "lowest_empty_state_shares": {"O": 0.36, "Si": 0.02, "Hf": 0.04, "Sr": 0.01, "Ta": 0.57}, "threshold_shift_V": -0.817, "largest_force_left_eV_per_angstrom": 0.079, "dopants": {"Sr": {"effective_coordination_number": 5.34, "oxygen_bond_angstrom": 2.489, "share_of_its_oxygens_on_Si": 0.5, "share_of_its_oxygens_on_Hf": 0.36}, "Ta": {"effective_coordination_number": 5.35, "oxygen_bond_angstrom": 1.97, "share_of_its_oxygens_on_Si": 0.38, "share_of_its_oxygens_on_Hf": 0.48}}, "Si_O_Si_bridges": 43, "oxygens_on_one_Si": 10, "O_O_bonds": 0}, "structure_from_the_learned_potentials": {"cell_angstrom": [10.5, 10.5, 29.0], "elements": "O O O O Si Si O Si Si Si Si O O Si O O O O Si O O O Si O O O Si Si O Si Si Si Si O O O O Si O O O Si O Si O O O O Si O O O O O O Si Si O Si O O O O O Si O O O O Si O O Hf O O O O O O O O O O O O O O Hf O Hf O Hf O O Hf O O O O O Hf Hf O Hf O O O O O Hf O Hf Hf Hf O Hf O Hf O Hf O O O O O O Hf Hf Hf O Hf O O O Hf Hf Hf O O O O Hf Hf O Sr O O Ta O Ta O O Ta O O Sr O O Sr Ta O O O O O Sr", "tags": "1110011010111111010010010010010001010111011110111000001101001110101001011121111211222112221122121211212122222221122212121212111222121121211211121111111111111111111111", "positions_angstrom": [[2.373, 0.702, 10.047], [0.325, 7.114, 12.941], [0.927, 4.584, 13.324], [1.158, 9.436, 7.126], [10.282, 9.322, 7.932], [7.63, 4.893, 11.385], [4.445, 1.057, 12.466], [3.871, 9.848, 6.44], [1.636, 1.825, 10.911], [7.702, 5.45, 6.391], [3.724, 0.265, 9.291], [3.907, 8.858, 12.639], [1.376, 5.768, 10.918], [9.244, 6.861, 12.641], [5.406, 6.693, 13.249], [7.838, 9.806, 16.465], [6.388, 6.367, 6.192], [3.078, 0.646, 14.613], [8.786, 3.986, 8.784], [4.925, 8.612, 6.27], [10.291, 4.441, 9.156], [4.45, 1.598, 8.761], [5.206, 7.167, 6.953], [8.598, 0.105, 11.396], [5.641, 7.363, 8.518], [8.546, 9.056, 5.352], [4.169, 7.22, 12.398], [4.771, 2.083, 7.248], [7.656, 3.997, 5.657], [1.275, 4.653, 9.758], [1.164, 9.407, 5.514], [3.706, 4.853, 7.848], [9.131, 0.048, 5.755], [4.8, 4.958, 9.057], [3.899, 6.18, 6.912], [8.013, 3.742, 10.244], [9.299, 10.493, 7.384], [6.937, 9.415, 15.124], [8.506, 8.106, 11.947], [7.128, 4.551, 12.915], [9.624, 7.906, 7.471], [10.166, 10.395, 10.923], [2.787, 6.602, 13.011], [7.88, 9.53, 12.36], [4.608, 9.982, 10.357], [0.422, 7.996, 5.106], [1.979, 1.829, 12.511], [4.312, 6.951, 10.809], [5.377, 6.319, 9.751], [3.931, 3.467, 7.016], [6.352, 2.299, 7.116], [4.395, 0.877, 6.205], [0.125, 0.099, 5.048], [2.744, 9.601, 5.255], [6.311, 9.587, 12.122], [3.332, 1.751, 13.466], [9.46, 7.758, 5.836], [0.536, 9.854, 12.104], [7.792, 2.586, 6.462], [8.871, 6.288, 5.615], [6.664, 5.944, 10.629], [0.046, 1.527, 10.765], [9.087, 5.606, 11.626], [8.246, 1.367, 5.473], [4.806, 10.062, 11.952], [8.867, 2.793, 7.673], [0.853, 4.142, 18.324], [2.251, 5.004, 8.547], [7.91, 5.144, 7.997], [1.379, 5.873, 12.553], [3.472, 9.816, 8.028], [10.353, 9.559, 9.526], [1.966, 2.391, 18.458], [3.296, 7.54, 18.393], [1.465, 9.368, 23.949], [7.528, 5.653, 16.289], [3.434, 3.975, 18.219], [0.486, 2.26, 19.916], [5.764, 5.795, 20.086], [6.707, 5.87, 23.952], [3.157, 9.427, 20.199], [3.192, 5.77, 20.237], [1.779, 7.618, 22.132], [9.522, 9.373, 23.899], [9.519, 5.878, 23.906], [0.71, 0.504, 17.881], [0.485, 9.365, 19.857], [5.56, 0.621, 23.52], [4.31, 4.128, 21.939], [8.152, 5.874, 22.43], [6.015, 7.395, 18.236], [4.662, 7.508, 19.872], [4.309, 0.621, 21.934], [7.035, 4.123, 22.136], [7.251, 5.743, 18.501], [7.034, 0.622, 22.136], [0.487, 5.918, 20.024], [4.265, 5.88, 23.897], [8.452, 5.885, 20.236], [2.622, 5.499, 16.432], [5.563, 4.122, 23.524], [4.648, 0.601, 19.861], [7.033, 7.622, 22.138], [4.648, 4.072, 19.854], [1.782, 0.621, 22.132], [9.562, 0.622, 21.946], [9.521, 2.372, 23.901], [6.708, 9.372, 23.952], [1.78, 4.124, 22.126], [2.897, 9.37, 22.416], [4.266, 9.373, 23.889], [9.859, 0.571, 19.844], [2.059, 9.263, 18.418], [0.317, 0.62, 23.527], [9.561, 4.124, 21.947], [5.559, 7.621, 23.524], [4.674, 2.174, 16.439], [0.318, 4.121, 23.527], [8.542, 7.594, 18.225], [0.315, 7.619, 23.53], [0.807, 7.517, 18.099], [1.464, 5.867, 23.95], [5.689, 9.263, 20.044], [1.464, 2.374, 23.943], [5.744, 2.395, 20.234], [9.777, 1.511, 15.293], [7.237, 2.437, 18.787], [2.9, 5.872, 22.419], [8.15, 9.372, 22.428], [4.267, 2.373, 23.888], [9.936, 4.133, 19.839], [6.708, 2.372, 23.948], [2.767, 9.401, 16.42], [5.619, 10.344, 14.923], [8.152, 2.372, 22.426], [9.847, 7.615, 19.776], [2.899, 2.373, 22.414], [3.181, 2.346, 20.227], [8.477, 2.349, 20.354], [9.562, 7.619, 21.946], [5.238, 9.501, 17.208], [2.011, 5.815, 18.521], [6.987, 9.228, 18.425], [4.309, 7.62, 21.936], [9.74, 6.87, 16.167], [3.582, 3.197, 14.126], [8.569, 6.51, 14.051], [9.721, 0.229, 16.532], [6.086, 4.048, 18.311], [3.549, 3.791, 16.01], [6.548, 7.834, 15.181], [8.042, 9.765, 13.954], [6.685, 5.86, 14.566], [3.337, 0.668, 18.218], [2.082, 2.706, 16.412], [1.63, 9.196, 13.98], [8.743, 0.939, 18.175], [8.606, 4.069, 18.364], [4.308, 7.374, 16.227], [4.208, 0.298, 16.287], [5.16, 5.055, 15.394], [6.269, 0.7, 18.571], [10.425, 9.201, 15.782], [1.901, 3.295, 10.372], [8.409, 9.422, 20.156], [10.058, 2.739, 13.252]]}, "structure_after_r2SCAN": {"cell_angstrom": [10.5, 10.5, 29.0], "elements": "O O O O Si Si O Si Si Si Si O O Si O O O O Si O O O Si O O O Si Si O Si Si Si Si O O O O Si O O O Si O Si O O O O Si O O O O O O Si Si O Si O O O O O Si O O O O Si O O Hf O O O O O O O O O O O O O O Hf O Hf O Hf O O Hf O O O O O Hf Hf O Hf O O O O O Hf O Hf Hf Hf O Hf O Hf O Hf O O O O O O Hf Hf Hf O Hf O O O Hf Hf Hf O O O O Hf Hf O Sr O O Ta O Ta O O Ta O O Sr O O Sr Ta O O O O O Sr", "tags": "1110011010111111010010010010010001010111011110111000001101001110101001011121111211222112221122121211212122222221122212121212111222121121211211121111111111111111111111", "positions_angstrom": [[2.404, 0.584, 10.042], [0.349, 6.975, 12.872], [0.911, 4.474, 13.402], [1.158, 9.436, 7.126], [10.282, 9.322, 7.932], [7.646, 4.778, 11.318], [4.561, 0.861, 12.368], [3.871, 9.848, 6.44], [1.663, 1.726, 10.86], [7.702, 5.45, 6.391], [3.774, 0.232, 9.285], [3.94, 8.69, 12.554], [1.42, 5.594, 10.957], [9.281, 6.738, 12.502], [5.393, 6.475, 13.216], [7.91, 9.452, 16.329], [6.388, 6.367, 6.192], [3.158, 0.364, 14.457], [8.786, 3.986, 8.784], [4.925, 8.612, 6.27], [10.296, 4.414, 9.153], [4.45, 1.598, 8.761], [5.206, 7.167, 6.953], [8.572, 0.029, 11.365], [5.641, 7.363, 8.518], [8.546, 9.056, 5.352], [4.187, 7.05, 12.366], [4.771, 2.083, 7.248], [7.656, 3.997, 5.657], [1.291, 4.561, 9.736], [1.164, 9.407, 5.514], [3.706, 4.853, 7.848], [9.131, 0.048, 5.755], [4.845, 4.917, 9.009], [3.899, 6.18, 6.912], [7.984, 3.639, 10.179], [9.299, 10.493, 7.384], [6.994, 9.054, 15.009], [8.631, 7.978, 11.717], [7.163, 4.363, 12.825], [9.624, 7.906, 7.471], [10.147, 10.35, 10.916], [2.806, 6.458, 13.027], [7.924, 9.332, 12.233], [4.683, 9.877, 10.268], [0.422, 7.996, 5.106], [2.065, 1.721, 12.44], [4.303, 6.808, 10.775], [5.414, 6.268, 9.72], [3.931, 3.467, 7.016], [6.352, 2.299, 7.116], [4.395, 0.877, 6.205], [0.125, 0.099, 5.048], [2.744, 9.601, 5.255], [6.357, 9.276, 11.982], [3.427, 1.507, 13.356], [9.46, 7.758, 5.836], [0.49, 9.826, 12.121], [7.792, 2.586, 6.462], [8.871, 6.288, 5.615], [6.699, 5.877, 10.602], [0.06, 1.469, 10.758], [9.121, 5.458, 11.525], [8.246, 1.367, 5.473], [4.882, 9.855, 11.861], [8.867, 2.793, 7.673], [0.954, 3.678, 18.138], [2.251, 5.004, 8.547], [7.91, 5.144, 7.997], [1.401, 5.719, 12.576], [3.472, 9.816, 8.028], [10.362, 9.53, 9.524], [2.064, 1.93, 18.272], [3.378, 7.088, 18.18], [1.58, 8.881, 23.734], [7.707, 5.196, 16.068], [3.534, 3.544, 18.044], [0.595, 1.791, 19.724], [5.887, 5.328, 19.89], [6.822, 5.382, 23.737], [3.266, 8.957, 19.982], [3.314, 5.306, 20.036], [1.894, 7.13, 21.917], [9.638, 8.886, 23.684], [9.634, 5.39, 23.692], [0.82, 0.052, 17.689], [0.588, 8.904, 19.647], [5.675, 0.133, 23.306], [4.425, 3.64, 21.724], [8.267, 5.386, 22.215], [6.084, 6.906, 18.011], [4.756, 7.027, 19.653], [4.425, 0.133, 21.719], [7.15, 3.635, 21.921], [7.356, 5.276, 18.297], [7.149, 0.134, 21.921], [0.59, 5.455, 19.833], [4.381, 5.393, 23.682], [8.564, 5.409, 20.019], [2.68, 5.084, 16.278], [5.679, 3.634, 23.309], [4.769, 0.125, 19.658], [7.149, 7.134, 21.924], [4.771, 3.609, 19.656], [1.898, 0.133, 21.917], [9.677, 0.134, 21.731], [9.636, 1.884, 23.686], [6.824, 8.884, 23.737], [1.895, 3.637, 21.911], [3.013, 8.882, 22.201], [4.382, 8.885, 23.674], [9.958, 0.116, 19.64], [2.147, 8.803, 18.221], [0.432, 0.132, 23.312], [9.676, 3.637, 21.732], [5.674, 7.134, 23.31], [4.799, 1.761, 16.287], [0.433, 3.633, 23.313], [8.638, 7.105, 17.997], [0.43, 7.131, 23.315], [0.897, 7.052, 17.904], [1.579, 5.379, 23.735], [5.793, 8.769, 19.841], [1.579, 1.886, 23.728], [5.854, 1.927, 20.025], [9.96, 1.07, 15.106], [7.332, 1.968, 18.578], [3.015, 5.384, 22.204], [8.265, 8.884, 22.213], [4.382, 1.885, 23.673], [10.031, 3.662, 19.631], [6.823, 1.884, 23.733], [2.824, 9.018, 16.21], [5.684, 9.975, 14.745], [8.267, 1.884, 22.212], [9.944, 7.152, 19.554], [3.014, 1.886, 22.199], [3.295, 1.877, 20.019], [8.579, 1.878, 20.144], [9.677, 7.131, 21.731], [5.305, 9.072, 17.013], [2.101, 5.358, 18.354], [7.062, 8.719, 18.218], [4.424, 7.133, 21.721], [9.934, 6.369, 15.935], [3.735, 2.937, 14.006], [8.562, 6.391, 13.883], [9.814, -0.192, 16.357], [6.183, 3.589, 18.097], [3.67, 3.427, 15.9], [6.618, 7.478, 15.148], [8.088, 9.416, 13.838], [6.757, 5.567, 14.462], [3.443, 0.224, 18.031], [2.213, 2.289, 16.236], [1.653, 8.988, 13.884], [8.884, 0.576, 17.965], [8.708, 3.601, 18.153], [4.295, 7.0, 15.973], [4.288, -0.084, 16.115], [5.252, 4.729, 15.315], [6.405, 0.209, 18.402], [10.481, 8.741, 15.666], [1.923, 3.171, 10.259], [8.52, 8.947, 19.915], [10.16, 2.506, 13.249]]}, "run_times": ["melt and quench of 2 cells with the learned potential PET-MAD, 64 runs (166 atoms): 3,141 to 6,192 s each on 4 vCPUs (AMD EPYC).", "r²SCAN relaxation, 128 runs (166 atoms): 117 to 1,399 s each on 16 vCPUs (AMD EPYC, Intel Xeon).", "HSE06 single point, 4 runs (166 atoms): 472 to 750 s each on 16 vCPUs (AMD EPYC, Intel Xeon)."]}